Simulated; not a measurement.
{"formula": "Ti5Sn3O", "space_group": "P6_3/mcm", "property": "Bader charges", "method": {"name": "r²SCAN, with Bader's analysis of the density", "program": "our DFT code", "known_error": "In our tests on over 100 crystals, our DFT code's and VASP's mean charges of an element differed by 0.01 e in the median, and by about 0.3 e at most, in perchlorates, where our DFT code's match a calculation with all the electrons."}, "notes": ["Sites are numbered by element in the order of the structure's list, and are given only where an element's atoms differ by 0.05 e or more.", "A Bader charge is not an oxidation state: in a salt it's usually smaller, and in an alloy it also counts how the atoms share the space.", "Our own script averages the atoms' charges, and gives any maximum of the density on a bond between two like atoms of a non-metal or metalloid to those atoms.", "Electrons between the atoms, as in an electride, count as an atom's unless the density has a maximum there.", "The values leave out spin–orbit coupling."], "values": {"mean_charges_e": {"Ti": 1.17, "Sn": -1.47, "O": -1.44}, "charges_of_unlike_sites_e": {"Ti1": 1.0, "Ti2": 1.29}, "mean_basin_volumes_Å3": {"Ti": 11.7, "Sn": 26.8, "O": 10.9}}, "structure": {"cell": {"a": 8.007, "c": 5.391}, "sites": [["Ti", "4d", "1/3", "2/3", 0], ["Ti", "6g", 0.2205, 0, 0.25], ["Sn", "6g", 0.5962, 0, 0.25], ["O", "2b", 0, 0, 0]], "relaxed_in": "r²SCAN", "starting_structure": "a calculated one from the Alexandria database"}, "ground_state": {"method": "r²SCAN", "program": "our DFT code", "energy_above_hull_meV_per_atom": 13, "magnetic_order": "none"}, "run_times": {"this_property": ["Our DFT code, r²SCAN single point with Bader charges (18 atoms, 324 k-points): 50 s on 4 vCPUs (AMD EPYC)."]}}